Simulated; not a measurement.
{"formula": "Hg2P3Cl", "space_group": "C2/c", "property": "point defect", "of": {"defect": "F on Cl's site"}, "method": {"name": "r²SCAN supercell at one k-point, searched from several starting structures in PBEsol, corrected for its size, and set against HSE06's band edges", "program": "VASP 6.6.1, with our DFT code for the band edges and the permittivity, and pydefect 0.10.1 for the correction"}, "notes": ["Charges from +2 to −2 were calculated, in a supercell of 48 atoms whose images lie 10.2 Å apart. There, at one mean-value k-point, away from Γ, VASP relaxed 17 defect structures with PBEsol, and then, with r²SCAN, the best at each charge that the defect held. A relaxation stops, often at its first step in the second functional, once it is predicted to gain under 4 meV more in the first or 8 meV in the second, and that gain is counted. One that runs out of steps may have up to 50 meV left. The size correction (after Kumagai and Oba) uses a static permittivity of 17 to 22 by axis.", "Cl₂ and F₂ are taken as no richer than at 1000 K and 1 bar, and all else is at 0 K.", "The remaining notes are on the crystal's structure and ground state.", "The gap in r²SCAN is typically 20 to 30% too narrow, by our tests."], "caution": "Some of these results are doubtful; see the notes after them.", "values": {"host_band_gap_eV": 1.74, "stable_charges": [0, -2], "transition_levels": [{"charges": "0/-2", "above_valence_band_eV": 1.73, "below_conduction_band_eV": 0.01}], "formation_energy_with_fermi_level_at_valence_band_top_eV": {"0": 0.69, "-1": 2.72, "-2": 4.16}, "formation_energy_with_fermi_level_in_mid_gap_eV": 0.69, "growth_for_these_energies": {"favours_the_defect": "most", "chemical_potentials_from_elements_at_0_K_eV": {"F": -3.35, "Cl": -1.72}, "in_equilibrium_with": ["elemental Hg", "solid HgP₂ (structure by analogy)", "solid Hg₂PF₆ (structure by analogy)"]}, "capture_of_a_carrier": {"charge_before": -2, "captures": "hole", "zero_phonon_line_eV": 1.43, "relaxation_energy_eV": 0.56, "mean_phonon_energy_meV": 15, "huang_rhys_factor": 37.5, "classical_barrier_to_nonradiative_capture_eV": 0.34, "emission_peak_if_radiative_eV": 0.87, "emission_width_at_300_K_eV": 0.41}}, "structure": {"cell": {"a": 7.902, "b": 8.888, "c": 7.697, "beta": 97.99}, "sites": [["Hg", "8f", 0.2238, 0.1352, 0.1673], ["P", "4e", 0, 0.306, 0.25], ["P", "8f", 0.117, 0.4426, 0.4736], ["Cl", "4e", 0, 0.8722, 0.25]], "relaxed_in": "r²SCAN", "starting_structure": "a calculated one from the Materials Project"}, "ground_state": {"method": "r²SCAN", "program": "our DFT code", "energy_above_hull_meV_per_atom": 0, "magnetic_order": "none"}, "notes_on_the_results": {"notes": ["Aligned by the mean electrostatic potential, HSE06's valence-band top lies 0.23 eV below r²SCAN's, and its conduction-band bottom 0.13 eV above r²SCAN's, whose gap is 1.39 eV with the supercell's settings. These values leave out spin–orbit coupling, which hardly changes the ground state's gap. Unless it is said below, a deep level stays put while those edges move, so its depth changes by that edge's shift.", "The level (0/−2) takes more than one electron at once (negative U), and there the charge −1 lies 0.30 eV higher.", "At a charge of 0, it has 4 Hg at 2.50 to 3.57 Å, where Cl had 6 Hg at 3.04 to 3.45 Å (of which 2 Hg are now 3.36 to 3.42 Å away), and lies 0.4 Å off the site. At a charge of −2, it has 4 Hg at 2.57 to 2.65 Å and 1 P at 2.74 Å, where Cl had 6 Hg at 3.04 to 3.45 Å (of which 2 Hg are now 3.47 to 4.49 Å away), and lies 1.2 Å off the site, and one Hg atom has moved 1.5 Å towards the defect's site.", "At a charge of −2 the defect can capture a hole from the valence-band top, which frees 1.43 eV. The atoms then move, by 12.9 amu^½ Å in mass-weighted distance, and give 0.56 eV to phonons, so the emission peaks at 0.87 eV. Of that relaxation, 0.07 eV is the correction for the cell's size, mostly for the ions' polarisation beyond it. The motion and its forces are only those within the cell. By the forces that set off that motion, the phonons' mean energy is 15 meV, and so the Huang–Rhys factor is 38. That makes the band 0.21 eV wide at half its height in the cold, and 0.41 eV at 300 K. The two states' parabolas cross 0.34 eV up, which is the classical barrier to capture without light. Any error in HSE06's gap passes into these energies. This capture is at the level (−1/−2), 1.43 eV above the valence-band top and 0.31 eV below the conduction-band bottom. That isn't among the levels above, since the state at a charge of −1 misses being stable by 0.30 eV where it comes nearest. In that state, with one unpaired electron and 37% of the atoms' spin on one Hg and two P, it has 4 Hg at 2.62 to 2.96 Å, where Cl had 6 Hg at 3.04 to 3.45 Å (of which 2 Hg are now 3.33 to 3.83 Å away), and lies 0.6 Å off the site. Stiff modes rule the phonons' mean energy, so the Huang–Rhys factor is a lower bound. In our tests in GaN, this method's emission peaks were 0.15 to 0.9 eV too low.", "That near the conduction-band bottom, and at so high a charge, (0/−2) may not lie in the gap at all, given the error of the correction for the cell's size.", "The level (0/−2) lies inside r²SCAN's own conduction band, and would leave the gap if it moved with that edge to HSE06's. An electron that might trap itself beside it wasn't sought. Only the nearest neighbours are listed, so longer bonds may be left out."], "on_the_method": {"known_error": "This sort of defect wasn't checked systematically, but donors' levels deeper than 0.1 eV were 0.4 eV from measured ones on average, and anion vacancies' 0.6 eV; formation energies were 0.5 eV off for Schottky and Frenkel pairs, nearly all in halides, and a like calculation of neutral oxygen vacancies was 0.8 eV off."}}, "run_times": {"this_property": ["Our DFT code, r²SCAN single point (12 atoms, 36 k-points): 8 s on 4 vCPUs (AMD EPYC).", "Our DFT code, r²SCAN single point (12 atoms, 192 k-points): 7 s on 16 vCPUs (AMD EPYC).", "Our DFT code, HSE06 single point with band energies (12 atoms, 63 k-points, bands at 3 k-points): 2.4 min on 16 vCPUs (AMD EPYC).", "Our DFT code, r²SCAN single point with band energies (12 atoms, 75 k-points, bands at 4 k-points): 11 s on 4 vCPUs (AMD EPYC).", "Our DFT code, r²SCAN DFPT Γ-point phonons, permittivity and Born charges with their ground state (12 atoms, 60 k-points, further k-points of its own for the field's response): 69 s on 16 vCPUs (Intel Xeon).", "pydefect, finite-size charge corrections, 17 runs: 2 to 4 s each on 4 vCPUs, summing to 42 s.", "Its runs, timed or not, include those on the perfect crystal, and any on an element, but not those behind its hull of competing phases."]}}